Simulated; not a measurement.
{"formula": "GaSeCl", "space_group": "Pmn2_1", "property": "effective masses", "method": {"name": "r²SCAN+rVV10 without spin–orbit coupling or phonons, as the bare bands' conductivity masses, averaged over each edge's carriers at 300 K", "program": "The DFT code and BoltzTraP2 26.3.1", "known_error": "In our tests against HSE06 with spin–orbit coupling, r²SCAN's mean masses were 8% off for the electrons of 12 semiconductors and 13% off for the holes of nine, which were mostly too light."}, "notes": ["The layers lie in the ac plane.", "A carrier's mass is the harmonic mean over directions.", "The distance to the next band is the least at one k-point, among the states within 0.1 eV of the edge.", "Coordinates of k are in the reciprocal axes of the conventional cell.", "The remaining notes are on the crystal's structure and ground state.", "The gap in r²SCAN+rVV10 is typically 20 to 30% too narrow, by our tests."], "caution": "Some of these results are doubtful; see the notes after them.", "values": {"electron_mass_mₑ": 0.35, "electron_masses_by_direction_mₑ": {"along a": 0.22, "along c": 0.48, "along b": 0.58}, "electron_mass_within_layers_mₑ": 0.3, "electron_density_of_states_mass_mₑ": 0.37, "effective_density_of_conduction_states_at_300_K_per_cm3": 5.7e+18, "conduction_bottom_at": "Γ", "distance_to_the_next_conduction_band_eV": 0.48, "hole_mass_mₑ": 1.5, "hole_masses_by_direction_mₑ": {"along b": 0.97, "along a": 1.7, "along c": 3.1}, "hole_mass_within_layers_mₑ": 2.2, "hole_density_of_states_mass_mₑ": 5.0, "effective_density_of_valence_states_at_300_K_per_cm3": 2.8e+20, "valence_top_at": "zone-boundary point k = (0, 0.5, 0)", "distance_to_the_next_valence_band_eV": 0.0}, "structure": {"cell": {"a": 3.793, "b": 7.459, "c": 5.437}, "sites": [["Ga", "2a", 0, 0.1253, 0], ["Se", "2a", 0, 0.8438, 0.2223], ["Cl", "2a", 0, 0.358, 0.2338]], "relaxed_in": "r²SCAN+rVV10", "starting_structure": "a calculated one from the Alexandria database"}, "ground_state": {"method": "r²SCAN+rVV10", "program": "dft", "energy_above_hull_meV_per_atom": 0, "magnetic_order": "none"}, "notes_on_the_results": {"notes": ["With spin–orbit coupling the valence top is at Γ, so the holes' masses may differ from these."]}, "run_times": {"this_property": ["r²SCAN+rVV10 single point with band energies (6 atoms, 60 k-points, bands at 69 k-points): 10 s on 4 vCPUs (AMD EPYC).", "r²SCAN+rVV10 single point with band energies, 5 runs (6 atoms, 60 k-points): from 7 s (bands at 249 k-points) to 29 s (bands at 320 k-points) on 16 vCPUs, summing to 61 s.", "BoltzTraP2, band interpolation and Boltzmann transport (6 atoms, 6 bands, 821 irreducible k-points): 30 s on 4 vCPUs (Intel Xeon).", "Together these used 19 vCPU-minutes."]}}